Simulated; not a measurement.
{"material": "amorphous SiO₂/largely crystalline HfO₂ with an oxide layer of 75% In and 25% Ho", "family": "dipole layers between amorphous silica and largely crystalline hafnia", "design": {"dopant": "Ho", "codopant": "In", "share": 75}, "added_cations_1e14_per_cm2": {"Ho": 1.81, "In": 5.44}, "method": "Learned potentials made this structure. NEP89 quenched the two films, and PET-MAD relaxed them, and then, with every mass set to 25 u, melted the middle of the stack at 5000 K, held it at 3200 K for 4.5 ps, cooled it to 1400 K in 9 ps and then to 100 K, and relaxed it. r²SCAN in our DFT code at 500 eV (PAW, Γ point, dipole correction) then relaxed it for up to 12 steps, towards 0.12 eV/Å. Atoms tagged 0 stayed where the potentials put them, and those tagged 2 moved as one body. The undoped stacks' and crystalline oxides' values were calculated beforehand in our DFT code, with the same PAW files. A threshold shift is the vacuum step of a blank, which is the same stack with a layer of HfO₂, less this stack's. The learned potential is poor for open 4f shells, so it melted Y in place of Ho, and only the DFT relaxation tells the two apart. There Ho is trivalent, with its 4f electrons held in the core, so their levels are left out of the gap.", "check_against_measurements": "This method missed its check: for six elements, differences between mean shifts were 0.32 V off, where 0.25 was allowed and predicting no change gives 0.44. That supports a large change's direction, and not its size. The other quantities are unchecked. No measured shift was compared for Ho. No measured shift was compared for In.", "limits": "There is no silicon channel, gate metal or fixed charge, and the layer was put at the interface by hand. The potentials have no explicit long-range electrostatics. PET-MAD's energies favour large dipoles more than r²SCAN's do, so it probably exaggerates differences between layers. The slab's free faces can set its gap. The melt's height is fixed by an assumed volume for each oxide, which the added thickness mostly repeats.", "note": "This is one small glass. Its step scatters from glass to glass by 0.6 to 1.2 V, depending on the layer, so only the mean of many is a prediction. A state's shares are as our DFT code divides it among the atoms, and another division would give other shares.", "caution": "Some of these results are doubtful; see the notes after them.", "zero_of_the_shifts": "The blank only adds HfO₂ to HfO₂, which should shift nothing, yet its vacuum step lies 0.26 ± 0.05 V from that of the stack with no layer, for an unknown cause. So the zero of these shifts is unsure by about that much, and those from the blank were mostly more negative than the measured ones. This layer's mean shift is negative from the blank and positive from the stack with no layer, so the calculation doesn't show which way it moves a threshold.", "threshold_shift_of_all_cells_V": {"mean": -0.193, "standard_error": 0.067, "cells": 126, "mean_from_the_stack_with_no_layer": 0.059}, "r2SCAN": {"vacuum_step_hafnia_less_silica_eV": -1.833, "slab_gap_eV": 2.936, "highest_filled_state_shares": {"O": 0.96, "Si": 0.02, "Hf": 0.0, "Ho": 0.01, "In": 0.01}, "lowest_empty_state_shares": {"O": 0.57, "Si": 0.04, "Hf": 0.03, "Ho": 0.01, "In": 0.34}, "threshold_shift_V": 0.004, "largest_force_left_eV_per_angstrom": 0.118, "dopants": {"Ho": {"effective_coordination_number": 4.48, "oxygen_bond_angstrom": 2.202, "share_of_its_oxygens_on_Si": 0.9, "share_of_its_oxygens_on_Hf": 0.3}, "In": {"effective_coordination_number": 4.06, "oxygen_bond_angstrom": 2.072, "share_of_its_oxygens_on_Si": 0.73, "share_of_its_oxygens_on_Hf": 0.23}}, "Si_O_Si_bridges": 37, "oxygens_on_one_Si": 22, "O_O_bonds": 0}, "structure_from_the_learned_potentials": {"cell_angstrom": [10.5, 10.5, 29.0], "elements": "O O Si O O Si O O O O Si Si O Si O O Si Si Si O Si O O O Si Si O O O O Si Si O O O O Si O O O O O Si O Si Si O Si O O O O Si O O O O O O O O Si O Si Si Si O O Si O O O O O Hf O O O O O O Hf Hf Hf Hf O Hf Hf O O O O O O O Hf O Hf O O O O O O Hf O Hf Hf O O Hf O Hf O O O O O Hf Hf Hf O O Hf O O O Hf O O O Hf Hf O O Hf O O O O Hf Hf O O Ho In O O O In O In O O O O In O Ho O In O In O", "tags": "10011100110111100111001010010100011010000001010000110001011001111111010121122121211112211111222221211221122211222122111111112222111221221211222211111111111111111111", "positions_angstrom": [[1.46, 6.431, 9.734], [4.109, 6.675, 7.363], [1.584, 4.051, 7.886], [10.083, 8.186, 9.598], [5.837, 6.68, 11.16], [2.222, 5.19, 10.446], [2.352, 7.379, 5.61], [8.678, 5.124, 7.503], [2.894, 1.332, 10.178], [8.921, 3.648, 9.616], [1.629, 8.667, 6.33], [8.41, 5.456, 13.427], [1.519, 10.176, 12.797], [1.173, 7.955, 9.418], [6.556, 1.131, 14.775], [1.655, 8.47, 7.956], [7.398, 9.168, 8.419], [2.704, 2.801, 15.414], [9.478, 9.477, 10.353], [7.186, 4.794, 14.377], [3.836, 0.393, 6.188], [2.869, 3.189, 7.418], [2.859, 8.421, 15.299], [0.127, 3.354, 7.722], [4.077, 8.056, 16.268], [7.943, 5.652, 6.139], [7.91, 9.407, 5.319], [5.459, 1.811, 9.753], [6.96, 10.434, 7.499], [4.683, 9.85, 10.025], [5.672, 6.67, 7.783], [6.789, 10.482, 5.878], [5.194, 10.15, 5.638], [1.764, 8.722, 10.757], [7.218, 10.004, 12.712], [5.534, 3.272, 6.544], [1.009, 8.746, 12.216], [0.074, 8.82, 5.842], [6.182, 8.06, 8.478], [6.534, 6.389, 6.451], [7.602, 4.289, 5.267], [2.514, 9.981, 5.936], [3.943, 3.288, 6.188], [5.531, 1.693, 12.426], [9.007, 8.393, 6.045], [6.064, 0.484, 13.4], [3.984, 0.674, 7.793], [2.973, 6.073, 6.357], [8.116, 2.613, 7.17], [3.692, 1.853, 5.434], [10.342, 2.671, 11.77], [1.711, 3.987, 9.507], [9.042, 3.619, 8.018], [3.614, 4.779, 5.534], [7.008, 1.477, 5.234], [5.099, 9.303, 16.324], [8.846, 6.849, 5.492], [1.91, 4.886, 11.964], [8.64, 4.625, 12.065], [8.65, 8.45, 7.643], [5.913, 5.393, 8.751], [4.199, 0.766, 9.428], [10.158, 0.348, 10.001], [8.969, 3.26, 11.189], [6.112, 2.435, 11.093], [5.387, 5.386, 10.333], [1.02, 7.49, 13.186], [5.826, 4.032, 11.12], [7.038, 2.917, 6.004], [7.84, 9.43, 9.984], [1.665, 5.462, 7.108], [3.786, 5.421, 10.211], [0.463, 6.063, 23.76], [1.137, 7.769, 18.113], [2.442, 4.24, 19.647], [8.103, 7.804, 21.751], [5.382, 0.809, 21.946], [9.075, 2.501, 16.502], [8.147, 2.553, 23.706], [6.767, 9.691, 19.803], [0.457, 2.563, 23.765], [5.299, 9.68, 18.337], [2.588, 7.802, 19.655], [10.475, 6.148, 18.576], [5.194, 6.078, 18.318], [0.456, 9.566, 23.766], [6.855, 4.304, 23.333], [7.754, 7.825, 19.645], [9.124, 9.665, 15.512], [3.883, 4.392, 18.245], [9.138, 7.822, 18.22], [6.528, 0.848, 17.827], [8.103, 4.302, 21.748], [8.147, 9.55, 23.712], [5.382, 4.309, 21.943], [1.605, 7.814, 23.337], [0.132, 0.811, 21.949], [2.585, 0.742, 19.622], [2.853, 7.82, 21.75], [1.453, 2.443, 19.65], [9.84, 9.082, 11.948], [8.103, 0.801, 21.753], [5.382, 7.812, 21.945], [8.865, 4.941, 17.926], [5.012, 2.603, 18.171], [0.13, 7.814, 21.95], [4.267, 2.56, 22.232], [6.853, 7.805, 23.336], [9.198, 0.58, 18.102], [6.199, 4.372, 17.14], [1.603, 0.814, 23.34], [8.152, 6.048, 23.706], [9.518, 2.558, 22.234], [6.669, 2.734, 19.459], [5.706, 2.557, 23.76], [2.898, 9.565, 23.71], [1.478, 6.069, 19.99], [9.214, 2.586, 19.966], [7.965, 4.288, 19.648], [10.486, 9.451, 18.55], [0.224, 2.325, 17.882], [1.444, 9.502, 19.995], [1.448, 2.599, 16.375], [7.866, 0.914, 19.59], [2.854, 4.312, 21.747], [2.904, 6.064, 23.701], [2.901, 2.567, 23.709], [9.52, 6.058, 22.234], [9.234, 6.049, 20.169], [2.715, 4.36, 14.761], [4.049, 6.244, 20.031], [9.516, 9.561, 22.238], [6.852, 0.804, 23.337], [9.24, 9.556, 20.149], [5.71, 6.058, 23.757], [4.27, 6.061, 22.228], [6.696, 5.859, 19.673], [0.132, 4.309, 21.949], [0.879, 4.368, 18.218], [6.287, 7.821, 18.232], [1.608, 4.312, 23.335], [4.266, 9.561, 22.236], [5.705, 9.557, 23.764], [2.853, 0.818, 21.754], [5.048, 4.611, 15.199], [1.182, 5.454, 13.713], [9.717, 5.197, 14.456], [1.213, 0.522, 18.02], [4.199, 2.812, 16.157], [8.244, 4.289, 16.101], [3.974, 2.555, 20.033], [8.647, 8.876, 13.764], [3.975, 0.828, 18.15], [3.764, 7.87, 17.926], [2.772, 1.68, 14.275], [4.01, 9.505, 20.026], [1.152, 1.296, 11.09], [8.111, 7.011, 13.208], [5.816, 8.772, 11.353], [4.847, 9.861, 13.313], [7.975, 0.702, 16.201], [4.733, 6.546, 16.101], [3.029, 10.189, 14.268], [7.715, 2.225, 11.298]]}, "structure_after_r2SCAN": {"cell_angstrom": [10.5, 10.5, 29.0], "elements": "O O Si O O Si O O O O Si Si O Si O O Si Si Si O Si O O O Si Si O O O O Si Si O O O O Si O O O O O Si O Si Si O Si O O O O Si O O O O O O O O Si O Si Si Si O O Si O O O O O Hf O O O O O O Hf Hf Hf Hf O Hf Hf O O O O O O O Hf O Hf O O O O O O Hf O Hf Hf O O Hf O Hf O O O O O Hf Hf Hf O O Hf O O O Hf O O O Hf Hf O O Hf O O O O Hf Hf O O Ho In O O O In O In O O O O In O Ho O In O In O", "tags": "10011100110111100111001010010100011010000001010000110001011001111111010121122121211112211111222221211221122211222122111111112222111221221211222211111111111111111111", "positions_angstrom": [[1.291, 6.459, 9.668], [4.109, 6.675, 7.363], [1.584, 4.051, 7.886], [10.087, 8.382, 9.589], [5.76, 6.763, 11.15], [2.14, 5.293, 10.396], [2.352, 7.379, 5.61], [8.678, 5.124, 7.503], [2.926, 1.36, 10.143], [8.903, 3.703, 9.598], [1.629, 8.667, 6.33], [8.313, 5.834, 13.181], [1.579, 10.479, 12.599], [1.141, 8.016, 9.411], [6.54, 1.435, 14.576], [1.655, 8.47, 7.956], [7.398, 9.168, 8.419], [2.728, 3.255, 15.146], [9.496, 9.718, 10.263], [7.062, 5.241, 14.114], [3.836, 0.393, 6.188], [2.869, 3.189, 7.418], [2.768, 8.893, 15.075], [0.127, 3.354, 7.722], [4.01, 8.56, 16.011], [7.943, 5.652, 6.139], [7.91, 9.407, 5.319], [5.462, 1.955, 9.64], [6.96, 10.434, 7.499], [4.822, 9.96, 10.04], [5.672, 6.67, 7.783], [6.789, 10.482, 5.878], [5.194, 10.15, 5.638], [1.81, 8.747, 10.724], [7.281, 10.235, 12.613], [5.534, 3.272, 6.544], [1.034, 9.032, 12.131], [0.074, 8.82, 5.842], [6.182, 8.06, 8.478], [6.534, 6.389, 6.451], [7.602, 4.289, 5.267], [2.514, 9.981, 5.936], [3.943, 3.288, 6.188], [5.407, 1.768, 12.275], [9.007, 8.393, 6.045], [6.086, 0.662, 13.26], [3.984, 0.674, 7.793], [2.973, 6.073, 6.357], [8.116, 2.613, 7.17], [3.692, 1.853, 5.434], [10.255, 2.812, 11.783], [1.71, 3.997, 9.521], [9.042, 3.619, 8.018], [3.614, 4.779, 5.534], [7.008, 1.477, 5.234], [4.988, 9.844, 16.07], [8.846, 6.849, 5.492], [1.778, 5.048, 11.909], [8.606, 4.878, 11.92], [8.65, 8.45, 7.643], [5.913, 5.393, 8.751], [4.249, 0.829, 9.406], [10.164, 0.579, 9.849], [8.906, 3.429, 11.181], [6.031, 2.573, 11.02], [5.296, 5.488, 10.304], [0.916, 7.837, 13.183], [5.652, 4.14, 11.121], [7.038, 2.917, 6.004], [7.856, 9.542, 9.951], [1.665, 5.462, 7.108], [3.692, 5.591, 10.133], [0.41, 6.638, 23.456], [1.094, 8.327, 17.807], [2.415, 4.818, 19.338], [8.05, 8.379, 21.447], [5.33, 1.384, 21.642], [9.061, 3.035, 16.198], [8.094, 3.127, 23.401], [6.724, 10.26, 19.518], [0.404, 3.138, 23.461], [5.259, 10.258, 18.053], [2.527, 8.363, 19.359], [10.439, 6.704, 18.273], [5.149, 6.633, 18.039], [0.403, 10.14, 23.462], [6.802, 4.878, 23.028], [7.711, 8.387, 19.342], [9.155, 10.07, 15.375], [3.844, 4.952, 17.925], [9.08, 8.365, 17.916], [6.486, 1.411, 17.55], [8.05, 4.876, 21.443], [8.094, 10.124, 23.407], [5.329, 4.884, 21.638], [1.552, 8.389, 23.033], [0.079, 1.386, 21.645], [2.522, 1.305, 19.321], [2.8, 8.395, 21.446], [1.421, 3.022, 19.345], [9.894, 9.422, 11.86], [8.05, 1.375, 21.449], [5.329, 8.387, 21.64], [8.836, 5.476, 17.647], [4.984, 3.149, 17.888], [0.077, 8.388, 21.646], [4.214, 3.134, 21.928], [6.8, 8.379, 23.031], [9.144, 1.133, 17.81], [6.16, 4.924, 16.87], [1.55, 1.388, 23.036], [8.099, 6.623, 23.402], [9.465, 3.133, 21.93], [6.638, 3.301, 19.172], [5.653, 3.132, 23.456], [2.845, 10.14, 23.406], [1.42, 6.634, 19.693], [9.176, 3.153, 19.673], [7.926, 4.851, 19.362], [10.434, 10.005, 18.224], [0.199, 2.904, 17.576], [1.389, 10.061, 19.681], [1.451, 3.121, 16.091], [7.822, 1.482, 19.296], [2.801, 4.886, 21.442], [2.85, 6.639, 23.397], [2.848, 3.142, 23.404], [9.467, 6.632, 21.929], [9.195, 6.615, 19.868], [2.736, 4.825, 14.536], [3.988, 6.777, 19.745], [9.463, 10.135, 21.933], [6.799, 1.379, 23.033], [9.2, 10.114, 19.838], [5.657, 6.632, 23.452], [4.217, 6.635, 21.924], [6.655, 6.42, 19.377], [0.079, 4.883, 21.644], [0.87, 4.942, 17.891], [6.235, 8.39, 17.95], [1.555, 4.886, 23.031], [4.213, 10.136, 21.931], [5.652, 10.132, 23.459], [2.8, 1.393, 21.449], [4.989, 5.148, 14.962], [1.098, 5.812, 13.598], [9.585, 5.66, 14.278], [1.157, 1.09, 17.73], [4.22, 3.302, 15.881], [8.162, 4.802, 15.855], [3.935, 3.136, 19.737], [8.741, 9.156, 13.668], [3.924, 1.392, 17.867], [3.712, 8.344, 17.655], [2.775, 2.111, 14.033], [3.956, 10.063, 19.72], [1.14, 1.62, 10.929], [8.055, 7.398, 12.89], [5.923, 8.854, 11.37], [4.916, 9.982, 13.227], [8.024, 1.199, 15.928], [4.722, 7.083, 15.825], [3.105, 10.63, 14.01], [7.624, 2.445, 11.329]]}, "notes_on_the_results": {"known_limit": "Where our DFT code holds a lanthanide's 4f shell in the core, it uses pslibrary's PAW files with an added f projector. That projector was set by agreement with VASP, so a repeat in VASP isn't wholly independent. "}, "run_times": ["melt and quench of 2 cells with the learned potential PET-MAD, 64 runs (164 atoms): 1,989 to 6,169 s each on 4 vCPUs (AMD EPYC, Intel Xeon).", "r²SCAN relaxation in our DFT code, 128 runs (164 atoms): 141 to 1,187 s each on 16 vCPUs (AMD EPYC, Intel Xeon).", "HSE06 single point in our DFT code, 4 runs (164 atoms): 423 to 1,317 s each on 16 vCPUs (AMD EPYC, Intel Xeon)."]}